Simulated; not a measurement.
{"film": "amorphous In–Ga oxide (In:Ga = 1:2)", "defect": "one H in an oxygen vacancy", "method": "Plane-wave PAW DFT in VASP 6.6.1, with the potentials In_d, Ga_d_GW, Zn, O and H, at 450 eV, in a periodic amorphous cell of about 72 metal atoms, made self-consistent at the one k-point (¼, ¼, ¼). Each run begins with a rough one in PBEsol, which in a charged cell gives a BRMIX warning, as it starts from neutral atoms. Every run is a single point at a structure that r²SCAN relaxed in our DFT code, in a cell that a learned potential had quenched. A defect's structure is a minimum from a search about one site. It needn't be the lowest there, nor its charge the stable one. The cell has one defect for about 100 O, and a uniform background cancels any charge. Its O are matched to the perfect film's by the least movement, which also names any vacant site, and a distance from the defect is from the nearest of that site and its H. r²SCAN and LAK are meta-GGAs, and HSE06 is a screened hybrid. A quadrupole coupling, as NMR sees it, is C_Q = eQV_zz/h, where V_zz is the largest principal value in size of the electric field gradient at the nucleus, with the atoms at rest and no spin. η is that tensor's asymmetry, from 0 to 1, and near 1 the sign of C_Q means little. Q is 2.85783 for ²H, −25.58 for ¹⁷O, 772 for ¹¹⁵In, 107 for ⁷¹Ga and 122 for ⁶⁷Zn, in mb (Pyykkö, Mol. Phys. 116, 1328, 2018), the last good to 8%. The cores are frozen, so their polarisation is left out. The atoms described are any H, any hydroxyl's O, the nearest metal to any H on metal and, where electrons are trapped, the nearby metal or pair of metals whose spheres gain most s electrons in r²SCAN. Beside an H, those must also match the metals that hold the electrons in our DFT code. If that leaves no O or no metal, the most changed one is added, which is that within 4 Å whose 1s level the defect moves most, up or down. In, Ga and Zn count as bonded to O within 2.65, 2.35 and 2.5 Å, and to H within 2.45, 2.2 and 2.25, and H to O within 1.3.", "film's_making": "The film is modelled by 8 cubic, periodic and stoichiometric cells of 180 atoms, with no surface and no hydrogen of their own. A learned potential cooled each from a melt, at 10 K/ps from 1,900 to 700 K, at no pressure. r²SCAN relaxed the cells to zero pressure, though a cube keeps a shear stress of about 1 GPa, and aged them: it put a vacancy (neutral, and +2) or a proton at each O, or a hydride beside each metal atom, relaxed, undid that and relaxed again, and kept any form that was over 0.04 eV lower with no O–O or metal–metal bond. A wider search can still find lower ones. A sputtered or ALD film isn't made so, and its structure may differ.", "known_errors": "Against PySCF's r²SCAN with all electrons in 11 small molecules, the gradients at In, Ga and Zn were on average 10 to 12% too small with the usual potentials, and 2 to 4% with semicore ones, which free the next s and p shells. With either they were about 4% too small at O, and 3% too large at H. In four cells of amorphous InGaZnO₄, semicore potentials raised In's by 10%, Ga's by 9% and Zn's by 4%. No value here is corrected for that. In five defects' cells with the usual potentials, a cutoff of 600 eV or four k-points moved an element's in r²SCAN by under 1% on average. No larger cell was tried, and no second code has repeated a film.", "lab_check": "Against seven measured couplings of Zn, Ga and O in crystalline oxides and hydroxides, r²SCAN's median miss was 20%, which misses our bar of 15%, LAK's 20% and HSE06's 18%. r²SCAN's were 20 to 26% too small at three Ga, 43% at the one Zn, and up to 17% too large at three O. With semicore potentials, which we tried afterwards, its median miss was 18%. We found none at In or H, or in a film.", "series": "Quadrupole couplings: single H atoms in oxygen vacancies in amorphous In–Ga oxide (In:Ga = 1:2)", "cell": {"name": "cell 8, site 72", "atoms_with_no_defect": "In24 Ga48 O108", "side_Å": 13.18, "film's_density_g/cm³": 5.82}, "charge": "+1", "hydrogen_is": "H on metal", "metals_about_the_vacant_site_in_the_perfect_film": "InGa2", "atoms_within_4_Å_of_the_defect_or_described_below,_by_their_numbers_in_this_cell,_xyz_in_Å": "the vacant site: -0.27 -0.06 0.74; H 179: 0.00 0.00 0.00; Ga 42: -0.18 -1.57 -0.42; In 5: 0.05 1.96 0.06; O 165: -0.11 1.55 2.12; Ga 69: -1.23 0.27 2.84; O 117: -2.14 -1.21 -0.65; O 175: 1.56 -1.99 0.37; O 80: 0.21 -1.81 -2.21; O 89: -2.00 1.98 -0.59; O 140: 0.59 2.00 -2.00; Ga 25: -2.47 0.41 -1.45; O 163: -1.69 -1.57 2.90; O 167: -0.59 -3.28 0.40; O 162: 2.03 2.64 0.52; O 120: -2.87 1.02 2.58; Ga 53: 3.21 -1.27 -0.09; O 75: -1.63 0.41 -3.11; O 148: 2.98 -0.64 -1.82; Ga 40: -1.84 -3.17 1.96; O 118: 3.54 0.10 1.16; O 159: -0.42 0.11 4.54; Ga 38: 1.99 -1.81 -2.83; Ga 32: 1.36 -3.62 1.26; Ga 34: -0.69 2.00 -3.36", "nuclei": [{"nucleus": "²H of atom 179", "is": "an H on metal", "neighbours_(and_how_many_O_each_metal_has)": "Ga at 1.64 Å (4 O), In at 1.96 Å (4 O); nearest O at 2.54 and 2.55 Å", "C_Q_MHz": {"r²SCAN": 0.091, "LAK": 0.095, "HSE06": 0.094}, "η": {"r²SCAN": 0.02, "LAK": 0.02, "HSE06": 0.01}}, {"nucleus": "¹⁷O of atom 120", "is": "the most changed O within 4 Å", "neighbours_(and_how_many_O_each_metal_has)": "Ga at 1.82 Å (4 O), Ga at 1.83 Å (4 O), In at 2.32 Å (5 O)", "from_the_defect_Å": 3.37, "in_the_perfect_film": "Ga at 1.81 Å (4 O), Ga at 1.86 Å (5 O), In at 2.28 Å (6 O)", "moved_from_there_Å": 0.16, "in_the_perfect_film_in_r²SCAN": {"C_Q_MHz": 4.69, "η": 0.61}, "C_Q_MHz": {"r²SCAN": 4.89, "LAK": 4.5, "HSE06": 5.13}, "η": {"r²SCAN": 0.39, "LAK": 0.42, "HSE06": 0.39}}, {"nucleus": "⁷¹Ga of atom 42", "is": "the nearest metal to an H on metal", "neighbours": "O at 1.84, 1.94, 1.95 and 2.01 Å; H at 1.64 Å; nearest metal Ga at 3.06 Å", "from_the_defect_Å": 1.64, "in_the_perfect_film": "O at 1.85, 1.87, 1.93, 1.96 and 2.04 Å; nearest metal Ga at 3.05 Å", "moved_from_there_Å": 0.13, "in_the_perfect_film_in_r²SCAN": {"C_Q_MHz": -12.4, "η": 0.47}, "C_Q_MHz": {"r²SCAN": -6.1, "LAK": -6.2, "HSE06": 6.0}, "η": {"r²SCAN": 0.96, "LAK": 0.96, "HSE06": 0.95}}], "other_atoms_within_4_Å": {"columns": "the atom (and its neighbours), its distance from the defect in Å, C_Q in MHz in the perfect film in r²SCAN, the same here in r²SCAN, LAK and HSE06, and η here in r²SCAN", "rows": ["In 5 (4 O and 1 H, was 5 O) 1.96 261 335 331 357 0.35", "O 165 (InGa2, was In2Ga2) 2.13 -2.82 6.46 6.05 6.69 0.36", "Ga 69 (4 O, was 5 O) 2.33 12.4 29.0 28.9 30.1 0.08", "O 117 (Ga3) 2.54 4.82 4.88 4.48 5.13 0.23", "O 175 (Ga3) 2.55 5.39 5.11 4.70 5.36 0.19", "O 80 (InGa2) 2.86 4.87 4.79 4.43 5.04 0.26", "O 89 (In2Ga) 2.88 5.84 6.02 5.64 6.29 0.23", "O 140 (In2Ga) 2.89 6.09 6.29 5.80 6.58 0.21", "Ga 25 (4 O) 2.90 -12.1 -6.7 -6.6 -6.9 0.88", "O 163 (InGa2) 3.00 4.51 5.93 5.63 6.09 0.62", "O 167 (Ga4) 3.25 2.71 2.80 2.71 2.87 0.71", "O 162 (InGa2) 3.37 5.49 5.49 5.09 5.75 0.10", "Ga 53 (4 O) 3.45 -8.3 -10.0 -10.1 -10.3 0.63", "O 75 (InGa2) 3.53 5.36 5.69 5.32 5.91 0.15", "O 148 (Ga3) 3.55 4.13 4.13 3.84 4.34 0.76", "Ga 40 (4 O) 3.69 22.1 17.5 17.6 18.4 0.57", "O 118 (Ga3) 3.72 6.72 6.70 6.28 6.90 0.26", "O 159 (InGa3, was InGa2) 3.81 3.65 2.70 2.57 2.78 0.49", "Ga 38 (4 O) 3.91 7.3 10.1 10.2 10.7 0.31", "Ga 32 (5 O) 3.94 19.1 16.6 16.9 17.3 0.40", "Ga 34 (4 O) 3.97 -7.1 6.5 6.4 6.7 0.75"]}, "run_times": ["r²SCAN ground state, with core levels and field gradients, in VASP, 2 runs (180 atoms): 664 to 852 s each on 16 vCPUs (AMD EPYC, Intel Xeon).", "LAK ground state, with core levels and field gradients, in VASP (180 atoms): 1,000 s on 16 vCPUs (Intel Xeon).", "HSE06 ground state, with core levels and field gradients, in VASP (180 atoms): 4,347 s on 16 vCPUs (AMD EPYC)."]}